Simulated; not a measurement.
{"formula": "C16H17IO3", "space_group": "P-1", "property": "electric field gradients and quadrupole couplings", "method": {"name": "r²SCAN+rVV10", "program": "dft", "known_error": "In our tests on 74 crystals, 83 quadrupole couplings of various elements lay typically 10% from the measured ones, and within 25% four times in five, though small ones can be far off."}, "notes": ["The gradients are for atoms at rest. Vzz is the tensor's principal value of largest size. A coupling is the size of eQVzz/h, for the isotope's tabulated quadrupole moment Q (Stone, IAEA, INDC(NDS)-0833, 2021). A site's number counts its element's sites in the structure's order.", "Spin–orbit coupling is left out, which can move the gradients at and beside I. In our tests it moved some heavy elements' by next to nothing, and Bi's in Bi₂Se₃ by over half.", "Our tests had no ²H. Where water or a CH₃, NH₃ or NH₄ group turns, a measured coupling is an average, and can be far smaller.", "The remaining notes are on the crystal's structure and ground state.", "In a crystal of molecules, the gap in r²SCAN+rVV10 was typically 35 to 45% narrower than by G₀W₀ in our tests."], "caution": "Some of these results are doubtful; see the notes after them.", "values": {"sites": {"C1": {"Vzz_1e21_V_per_m2": 2.06, "asymmetry": 0.82}, "C2": {"Vzz_1e21_V_per_m2": -0.72, "asymmetry": 0.86}, "C3": {"Vzz_1e21_V_per_m2": -3.1, "asymmetry": 0.86}, "C4": {"Vzz_1e21_V_per_m2": -3.05, "asymmetry": 0.69}, "C5": {"Vzz_1e21_V_per_m2": 4.45, "asymmetry": 0.06}, "C6": {"Vzz_1e21_V_per_m2": 5.25, "asymmetry": 0.1}, "C7": {"Vzz_1e21_V_per_m2": -0.8, "asymmetry": 0.74}, "C8": {"Vzz_1e21_V_per_m2": -1.44, "asymmetry": 0.86}, "C9": {"Vzz_1e21_V_per_m2": -1.19, "asymmetry": 0.97}, "C10": {"Vzz_1e21_V_per_m2": 2.82, "asymmetry": 0.15}, "C11": {"Vzz_1e21_V_per_m2": 2.86, "asymmetry": 0.34}, "C12": {"Vzz_1e21_V_per_m2": 4.25, "asymmetry": 0.06}, "C13": {"Vzz_1e21_V_per_m2": 2.92, "asymmetry": 0.22}, "C14": {"Vzz_1e21_V_per_m2": 2.9, "asymmetry": 0.07}, "C15": {"Vzz_1e21_V_per_m2": 2.86, "asymmetry": 0.16}, "C16": {"Vzz_1e21_V_per_m2": 2.95, "asymmetry": 0.17}, "H1": {"Vzz_1e21_V_per_m2": 2.64, "asymmetry": 0.08, "isotope": "2H", "quadrupole_coupling_size_MHz": 0.183, "highest_NQR_line_MHz": 0.141}, "H2": {"Vzz_1e21_V_per_m2": 2.9, "asymmetry": 0.06, "isotope": "2H", "quadrupole_coupling_size_MHz": 0.2, "highest_NQR_line_MHz": 0.153}, "H3": {"Vzz_1e21_V_per_m2": 2.74, "asymmetry": 0.0, "isotope": "2H", "quadrupole_coupling_size_MHz": 0.189, "highest_NQR_line_MHz": 0.142}, "H4": {"Vzz_1e21_V_per_m2": 2.77, "asymmetry": 0.09, "isotope": "2H", "quadrupole_coupling_size_MHz": 0.192, "highest_NQR_line_MHz": 0.148}, "H5": {"Vzz_1e21_V_per_m2": 2.62, "asymmetry": 0.03, "isotope": "2H", "quadrupole_coupling_size_MHz": 0.181, "highest_NQR_line_MHz": 0.137}, "H6": {"Vzz_1e21_V_per_m2": 2.75, "asymmetry": 0.02, "isotope": "2H", "quadrupole_coupling_size_MHz": 0.19, "highest_NQR_line_MHz": 0.144}, "H7": {"Vzz_1e21_V_per_m2": 2.82, "asymmetry": 0.06, "isotope": "2H", "quadrupole_coupling_size_MHz": 0.195, "highest_NQR_line_MHz": 0.149}, "H8": {"Vzz_1e21_V_per_m2": 2.7, "asymmetry": 0.09, "isotope": "2H", "quadrupole_coupling_size_MHz": 0.187, "highest_NQR_line_MHz": 0.144}, "H9": {"Vzz_1e21_V_per_m2": 2.7, "asymmetry": 0.09, "isotope": "2H", "quadrupole_coupling_size_MHz": 0.186, "highest_NQR_line_MHz": 0.144}, "H10": {"Vzz_1e21_V_per_m2": 2.73, "asymmetry": 0.04, "isotope": "2H", "quadrupole_coupling_size_MHz": 0.189, "highest_NQR_line_MHz": 0.143}, "H11": {"Vzz_1e21_V_per_m2": 2.94, "asymmetry": 0.06, "isotope": "2H", "quadrupole_coupling_size_MHz": 0.203, "highest_NQR_line_MHz": 0.156}, "H12": {"Vzz_1e21_V_per_m2": 2.71, "asymmetry": 0.02, "isotope": "2H", "quadrupole_coupling_size_MHz": 0.187, "highest_NQR_line_MHz": 0.141}, "H13": {"Vzz_1e21_V_per_m2": 2.76, "asymmetry": 0.08, "isotope": "2H", "quadrupole_coupling_size_MHz": 0.191, "highest_NQR_line_MHz": 0.147}, "H14": {"Vzz_1e21_V_per_m2": 2.69, "asymmetry": 0.09, "isotope": "2H", "quadrupole_coupling_size_MHz": 0.186, "highest_NQR_line_MHz": 0.144}, "H15": {"Vzz_1e21_V_per_m2": 2.88, "asymmetry": 0.08, "isotope": "2H", "quadrupole_coupling_size_MHz": 0.199, "highest_NQR_line_MHz": 0.153}, "H16": {"Vzz_1e21_V_per_m2": 2.89, "asymmetry": 0.06, "isotope": "2H", "quadrupole_coupling_size_MHz": 0.2, "highest_NQR_line_MHz": 0.153}, "H17": {"Vzz_1e21_V_per_m2": 2.93, "asymmetry": 0.06, "isotope": "2H", "quadrupole_coupling_size_MHz": 0.203, "highest_NQR_line_MHz": 0.155}, "O1": {"Vzz_1e21_V_per_m2": 17.9, "asymmetry": 0.94, "isotope": "17O", "quadrupole_coupling_size_MHz": 11.1, "highest_NQR_line_MHz": 2.97}, "O2": {"Vzz_1e21_V_per_m2": 18.3, "asymmetry": 0.92, "isotope": "17O", "quadrupole_coupling_size_MHz": 11.3, "highest_NQR_line_MHz": 3.04}, "O3": {"Vzz_1e21_V_per_m2": -18.2, "asymmetry": 0.37, "isotope": "17O", "quadrupole_coupling_size_MHz": 11.3, "highest_NQR_line_MHz": 3.29}, "I": {"Vzz_1e21_V_per_m2": 103, "asymmetry": 0.09, "Vzz_axis": "towards a neighbouring C", "isotope": "127I", "quadrupole_coupling_size_MHz": 1720, "highest_NQR_line_MHz": 515}}}, "structure": {"cell": {"a": 7.533, "b": 10.038, "c": 10.569, "alpha": 78.79, "beta": 74.4, "gamma": 69.23}, "sites": [["C", "2i", 0.0021, 0.1463, 0.3625], ["C", "2i", 0.0173, 0.2372, 0.4544], ["C", "2i", 0.0304, 0.4233, 0.2529], ["C", "2i", 0.0865, 0.7767, 0.7338], ["C", "2i", 0.1246, 0.3314, 0.8148], ["C", "2i", 0.1272, 0.3347, 0.3685], ["C", "2i", 0.1532, 0.6171, 0.7352], ["C", "2i", 0.1945, 0.6651, 0.4858], ["C", "2i", 0.2917, 0.5792, 0.6008], ["C", "2i", 0.2882, 0.7814, 0.2573], ["C", "2i", 0.2989, 0.7602, 0.3901], ["C", "2i", 0.3207, 0.4266, 0.087], ["C", "2i", 0.3641, 0.8798, 0.1685], ["C", "2i", 0.3945, 0.8361, 0.4304], ["C", "2i", 0.4511, 0.959, 0.2108], ["C", "2i", 0.469, 0.9351, 0.3415], ["H", "2i", 0.0746, 0.3577, 0.9167], ["H", "2i", 0.0602, 0.0307, 0.3756], ["H", "2i", 0.0931, 0.1751, 0.5322], ["H", "2i", 0.1103, 0.2283, 0.8104], ["H", "2i", 0.178, 0.5917, 0.4293], ["H", "2i", 0.2217, 0.5609, 0.8177], ["H", "2i", 0.2172, 0.7211, 0.2249], ["H", "2i", 0.2775, 0.3244, 0.7787], ["H", "2i", 0.2848, 0.5434, 0.0699], ["H", "2i", 0.3289, 0.4648, 0.5952], ["H", "2i", 0.353, 0.8958, 0.0661], ["H", "2i", 0.4259, 0.6001, 0.5961], ["H", "2i", 0.3976, 0.3808, -0.0057], ["H", "2i", 0.4133, 0.384, 0.1588], ["H", "2i", 0.4116, 0.8178, 0.5314], ["H", "2i", 0.4588, 0.0058, 0.6257], ["H", "2i", 0.4948, 0.9614, 0.8573], ["O", "2i", 0.0069, 0.4338, 0.7307], ["O", "2i", 0.1489, 0.3859, 0.1284], ["O", "2i", 0.2747, 0.3437, 0.3861], ["I", "2i", 0.1349, 0.8712, 0.8748]], "relaxed_in": "r²SCAN+rVV10", "starting_structure": "a measured one from the Crystallography Open Database"}, "ground_state": {"method": "r²SCAN+rVV10", "program": "dft", "energy_above_hull_meV_per_atom": 228, "magnetic_order": "none"}, "notes_on_the_results": {"notes": ["By Löwdin's projections, I's p orbital along the axis of Vzz holds 1.12 electrons, and the two across it 1.93 each on average. These counts move charge from anions to cations, so they compare only between sites with like neighbours, and to about 0.03 electron. In our tests such counts followed large changes of a gradient, but not always those of about 10%.", "Where the asymmetry is near 1, Vzz's sign and axis say little."]}, "run_times": {"this_property": ["r²SCAN+rVV10 single point with electric field gradients (74 atoms, 60 k-points): 55 s on 16 vCPUs (Intel Xeon).", "r²SCAN+rVV10 single point (74 atoms, 60 k-points): 80 s on 16 vCPUs (Intel Xeon).", "Together these used 36 vCPU-minutes."]}}